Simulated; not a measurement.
{"formula": "Ba4InIrO8", "space_group": "Cmmm", "property": "Mössbauer parameters", "of": {"nucleus": "193Ir"}, "method": {"name": "r²SCAN", "program": "dft", "known_error": "These runs use the DFT code's usual PAW data, as the ground state did."}, "notes": ["The hyperfine field rests on the calculated magnetic order, leaves out its orbital and dipolar parts, which can be as large, and isn't given as a value. It has hardly been tested at this nucleus, and may be several times off.", "Spin–orbit coupling is left out, which can move the gradients at and beside In and Ir. In our tests it moved some heavy elements' by next to nothing, and Bi's in Bi₂Se₃ by over half.", "The gradients are those of the magnetic state, whose order, uneven filling of the orbitals or slight distortion can give a site a gradient or an asymmetry that the structure's symmetry forbids.", "The gradient at Ir depends on how its open d shell is filled, which spin–orbit coupling, left out here, can change. In our tests on four salts of Fe with nearly degenerate d orbitals, the splittings were mostly 1.6 to 3 times too large.", "The remaining notes are on the crystal's structure and ground state.", "The magnetic orders were compared without spin–orbit coupling, which is strong on Ir, and can change which is lowest.", "r²SCAN can choose the wrong magnetic order, or give one to a crystal that really has none."], "caution": "The crystal's structure or ground state is in some doubt; see the notes after the results.", "structure": {"cell": {"a": 5.904, "b": 13.144, "c": 5.906}, "sites": [["Ba", "4i", 0, 0.3572, 0], ["Ba", "4j", 0, 0.1421, 0.5], ["In", "2a", 0, 0, 0], ["Ir", "2c", 0.5, 0, 0.5], ["O", "4i", 0, 0.1606, 0], ["O", "4j", 0, 0.3515, 0.5], ["O", "8o", 0.2582, 0, 0.2645]], "relaxed_in": "r²SCAN", "starting_structure": "a guess, made by putting other elements into another crystal's structure, and relaxing or resizing it with learned potentials"}, "values": {"sites": {"Ir": {"isomer_shift_mm_per_s": -0.15, "quadrupole_splitting_mm_per_s": 3.91, "Vzz_1e21_V_per_m2": 25.4, "asymmetry": 0.01, "Vzz_axis": "along b (towards a neighbouring O)", "contact_hyperfine_field_T": null}}}, "ground_state": {"method": "r²SCAN", "program": "dft", "energy_above_hull_meV_per_atom": 0, "magnetic_order": "antiferromagnetic"}, "notes_on_the_results": {"notes": ["The parameters are for atoms at rest. Velocities are for the γ ray of 73 keV. The splitting has the sign of eQVzz, for the ground level's tabulated quadrupole moment Q of +751 mb (Stone, IAEA, INDC(NDS)-0833, 2021).", "At Ir the calculation gives a contact hyperfine field of size 63.1 T.", "By Löwdin's projections in the DFT code, Ir's d orbitals hold 6.77 electrons, and dxy + dx²−y² − (dxz + dyz)/2 − dz² is +0.50, with z along the axis of Vzz. These counts move charge from anions to cations, so they compare only between sites with like neighbours, and to about 0.03 electron. A positive imbalance makes Vzz more positive, but uneven p orbitals, which aren't counted, often outweigh it.", "The isomer shift is against Ir metal, from the density at the nucleus by a straight line that is fitted to the measured shifts of 7 sites. So few sites make the known error itself unsure, and five of them are complex ions, which we calculated in salts of our own choice.", "The remaining notes are on the crystal's structure and ground state.", "Without a U, the gap in r²SCAN of a compound with moments on an open d shell can be several times too narrow.", "By the formula's charges, its Ir has four 5d electrons, and in an octahedron spin–orbit coupling usually leaves such an ion with no moment (J = 0). So the real crystal may well have no moments on Ir, and no order of them. In our tests K₂OsBr₆ and Ba₂YIrO₆ kept their moments even with the coupling, though both are really non-magnetic (Warzanowski et al., doi:10.1103/PhysRevB.108.125120, 2023; and Hammerath et al., arXiv:1707.06027, 2017)."]}, "run_times": {"this_property": ["r²SCAN single point with electric field gradients (28 atoms, 150 k-points, spin-polarised): 79 s on 16 vCPUs (Intel Xeon).", "r²SCAN single point (28 atoms, 150 k-points, spin-polarised): 61 s on 16 vCPUs (AMD EPYC).", "Together these used 37 vCPU-minutes."]}}